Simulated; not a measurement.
{"formula": "LiSc2Br6", "space_group": "C2/c", "property": "relaxed structure and formation energy", "method": {"name": "r²SCAN+rVV10", "program": "dft"}, "notes": ["The hull is built from a list of measured and predicted phases of these elements, in the same method. Most of those were relaxed by a learned potential and then loosely by DFT, which in a few left the potential's cell as it was.", "In our tests the cohesive energies of 22 transition metals missed by 0.4 eV per atom on average, and a compound carries its elements' errors in proportion.", "A label such as Br1 counts that element's sites, in the structure's order.", "The formation energy is relative to bcc Li, hcp Sc (ferromagnetic in r²SCAN+rVV10, unlike the real metal; the moments lower that metal by about 40 meV per Sc atom) and solid Br₂.", "Our list of phases has no other structure of this formula, so none was compared.", "Without a U, the gap in r²SCAN+rVV10 of a compound with moments on an open d shell can be several times too narrow.", "r²SCAN+rVV10 can choose the wrong magnetic order, or give one to a crystal that really has none."], "values": {"formation_energy_eV_per_atom": -1.83, "energy_above_hull_meV_per_atom": 18, "cohesive_energy_eV_per_atom": 3.93, "band_gap_eV": 0.68, "gap_is_direct": false, "least_direct_gap_eV": 0.7, "density_g_per_cm3": 3.94, "volume_Å3_per_atom": 27.01, "magnetic_order": "antiferromagnetic", "kind_of_order_is_decided_in_this_method": true, "net_moment_μB_per_formula_unit": 0.0, "dimensions_of_bonding": 3, "is_polar": false, "nearest_neighbours_Å": {"Sc–Br": 2.6, "Li–Br": 2.68}, "neighbours": {"Li": "6 Br (4 at 2.68 and 2 at 2.77 Å) [LiBr₆ octahedron, angles 87 to 94°]", "Sc": "6 Br at 2.60 to 2.80 Å and 1 Sc at 3.45 Å [ScBr₆ octahedron, angles 84 to 99°]", "Br1": "2 Sc at 2.64 and 2.67 Å and 1 Li at 2.68 Å", "Br2": "2 Li at 2.68 and 2.77 Å and 2 Sc at 2.77 and 2.80 Å", "Br3": "2 Sc at 2.60 and 2.72 Å (98° apart)"}, "shortest_distances_of_other_pairs_Å": {"Li–Li": 3.86, "Li–Sc": 3.96}, "lowest_mixture_of_other_formulas": [{"formula": "ScBr3", "space_group": "R-3", "share_of_atoms": 0.444, "formation_energy_eV_per_atom": -1.954, "structure_is_by_analogy": true}, {"formula": "ScBr2", "space_group": "R3m", "share_of_atoms": 0.333, "formation_energy_eV_per_atom": -1.782, "structure_is_from": "Alexandria"}, {"formula": "LiBr", "space_group": "Fm-3m", "share_of_atoms": 0.222, "formation_energy_eV_per_atom": -1.736, "structure_is_from": "the Materials Project"}], "energy_above_that_mixture_meV_per_atom": 18}, "structure": {"cell": {"a": 13.034, "b": 11.365, "c": 6.686, "beta": 100.97}, "sites": [["Li", "4e", 0, 0.085, 0.25], ["Sc", "8f", 0.2448, 0.4016, 0.9894], ["Br", "8f", 0.117, 0.2493, 0.1125], ["Br", "8f", 0.1273, 0.0753, 0.6322], ["Br", "8f", 0.1347, 0.4207, 0.6225]], "relaxed_in": "r²SCAN+rVV10", "before_relaxation": {"source": "a calculated one from the Alexandria database", "space_group": "C2/c", "cell": {"a": 13.481, "b": 11.626, "c": 6.807, "beta": 100.12}, "sites": [["Li", "4e", 0, 0.0864, 0.25], ["Sc", "8f", 0.2481, 0.4018, 0.996], ["Br", "8f", 0.1201, 0.2499, 0.107], ["Br", "8f", 0.1258, 0.0705, 0.6322], ["Br", "8f", 0.1428, 0.4245, 0.636]]}}, "notes_on_the_results": {"notes": ["DFT reaches this structure both by itself and after a learned potential has taken the relaxation's first steps. No distortion of lower symmetry was looked for, except any that an order of spins or orbitals brings, so the crystal may be unstable against one.", "Through its 6 Br, Li shares edges with 2 Li and 4 Sc, and corners with 4 Sc. Through its 6 Br, Sc shares edges with 2 Li and 3 Sc, and corners with 2 Li.", "The band gap is indirect, from a point near k = (0.08, 0.42, −0.33) to the zone-boundary point k = (0.5, 0.5, −0.5). At their nearest, the two edges' k-points lie 0.24 Å⁻¹ apart. The least direct gap lies at the zone-boundary point k = (0.5, 0.5, −0.5). Here k is in the reciprocal axes of the conventional cell."], "on_the_method": {"known_error": "On compounds with a large volume per atom in our tests, it missed measured formation enthalpies by 0.06 eV per atom and volumes by 1.7% on average. Its competing phases and elements may have used any of our builds. Put on one zero, their energies agreed within 0.13 meV per atom in nine of ten, but about one magnetic run in fifty ended in another state."}}, "run_times": {"relaxation_and_ground_state": ["The learned potential PET-MAD, first guess at the structure, which DFT may not use (18 atoms): 16 s on 4 vCPUs (AMD EPYC).", "r²SCAN+rVV10 single point, 17 runs (spin-polarised): from 6 s (18 atoms, 30 k-points, light settings) to 42 s (36 atoms, 16 k-points, light settings) on 16 vCPUs, summing to 4.9 min.", "r²SCAN+rVV10 single point (18 atoms, 30 k-points, light settings): 9 s on 4 vCPUs (Intel Xeon).", "r²SCAN+rVV10 relaxation, 2 runs (18 atoms, spin-polarised): 22 s (24 k-points, 6 steps) and 33 s (90 k-points, 7 steps) on 16 vCPUs (Intel Xeon).", "r²SCAN+rVV10 single point, 3 runs (18 atoms, 30 k-points, spin-polarised, light settings): 37 s to 2.6 min each on 16 vCPUs (Intel Xeon), summing to 5.1 min.", "r²SCAN+rVV10 single point with band energies, 2 runs (18 atoms, 90 k-points, spin-polarised): 35 s (bands at 50 k-points) and 78 s (bands at 136 k-points) on 16 vCPUs (Intel Xeon).", "Together these used 3.4 vCPU-hours."]}}